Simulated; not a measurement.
{"formula": "BiOBr", "space_group": "P4/nmm", "property": "lattice thermal conductivity", "of": {"temperature_K": 300}, "method": {"name": "the phonons' Boltzmann equation with three-phonon, four-phonon and isotope scattering, and wave-like tunnelling between branches, on forces from r²SCAN+rVV10", "program": "The DFT code, phono3py 4.13 and FourPhonon 1.3, with our own scripts for the force constants", "known_error": "In our test of r²SCAN+rVV10 near 300 K on 14 crystals of layers or chains, and none of molecules, it was typically a factor of 1.4 from the measured value, and mostly too high."}, "notes": ["The conductivity is a mean over directions, for the perfect lattice as it is at 0 K, whether or not that survives to this temperature.", "The force constants were fitted to the forces in 108 randomly displaced supercells, with Born charges found by perturbation theory with r²SCAN.", "Across weak bonds the value is the least sure: in three layered crystals, other random supercells moved it by 11 to 24%, and the ratio of the best direction to the worst by up to 37%.", "The strongest bonds set the cubic forces' share, which says little of a loosely held atom.", "The carriers' medians are weighted by the heat that each mode carries, and that of the free path needn't be the product of the other two. These medians follow whichever modes still carry the heat, so more scattering can raise them.", "The carriers' speed along a direction is only its part that way, and the figures that name no direction are of the mean.", "Branches are counted from the lowest at each wavevector.", "The phonons' mesh has 2,023 wavevectors, and a listed mode's share of the heat is that of all its equivalent wavevectors together. The modes nearest Γ also stand for the longer waves that the mesh misses, so their shares, and those of the lowest frequencies, depend on the mesh.", "Tunnelling between branches is in the conductivity, and is left out of the shares of the heat and of the medians.", "Wavevectors q are in the reciprocal axes of the conventional cell.", "The vibrations are calculated without spin–orbit coupling, which can shift them with such heavy atoms.", "The remaining notes are on the crystal's structure and ground state.", "Without spin–orbit coupling, a wide gap in r²SCAN+rVV10 of an oxide of Bi is typically within about 10% of the measured edge of absorption.", "With spin–orbit coupling a gap in r²SCAN+rVV10 is usually too narrow, so it needn't be nearer the real one than the gap without."], "values": {"conductivity_W_per_m_K": 3.6, "conductivity_by_axis_W_per_m_K": {"a": 4.9, "b": 4.9, "c": 0.96}, "isotopically_pure_conductivity_W_per_m_K": 3.6, "conductivity_in_100_nm_grains_W_per_m_K": 2.8, "conductivity_by_axis_within_one_100_nm_grain_W_per_m_K": {"a": 3.9, "b": 3.9, "c": 0.71}, "frequency_below_which_heat_is_carried_in_100_nm_grains_cm-1": {"50%": 57, "90%": 304}, "percent_of_heat_by_the_lowest_three_branches_in_100_nm_grains": 62, "lattice_thermal_diffusivity_mm2_per_s": 2.0, "isochoric_heat_capacity_MJ_per_m3_K": 1.8, "heat_carriers": {"median_free_path_nm": 20, "median_speed_km_per_s": 1.8, "median_lifetime_ps": 11, "percent_of_heat_capacity_that_carries_half_the_heat": 3.3}, "heat_carriers_along_the_best_direction": {"median_speed_km_per_s": 1.7, "median_lifetime_ps": 11, "percent_of_heat_capacity_that_carries_half_the_heat": 2.0}, "heat_carriers_along_the_worst_direction": {"median_speed_km_per_s": 0.91, "median_lifetime_ps": 10, "percent_of_heat_capacity_that_carries_half_the_heat": 0.65}, "frequency_below_which_heat_is_carried_cm-1": {"50%": 49, "90%": 269}, "percent_of_heat_by_frequency_cm-1": {"0 to 50": 51, "50 to 100": 30, "100 to 150": 9, "150 to 200": 0, "200 to 250": 0, "250 to 300": 2, "300 to 350": 3, "over 350": 5}, "percent_of_heat_by_branch": {"1": 24, "2": 19, "3": 27, "4": 3, "5": 2, "6": 2, "7 to 18": 23}, "modes_that_carry_the_most_heat": [{"branch": 3, "at": "q = (1/17, 0, 0)", "equivalent_wavevectors": 4, "frequency_cm-1": 19, "speed_km_per_s": 3.8, "lifetime_ps": 44, "percent_of_heat": 2.1}, {"branch": 3, "at": "q = (1/17, 0, 1/7)", "equivalent_wavevectors": 8, "frequency_cm-1": 23, "speed_km_per_s": 3.3, "lifetime_ps": 24, "percent_of_heat": 1.6}, {"branch": 3, "at": "q = (2/17, 1/17, 1/7)", "equivalent_wavevectors": 16, "frequency_cm-1": 45, "speed_km_per_s": 3.4, "lifetime_ps": 14, "percent_of_heat": 1.5}, {"branch": 2, "at": "q = (1/17, 0, 0)", "equivalent_wavevectors": 4, "frequency_cm-1": 13, "speed_km_per_s": 2.6, "lifetime_ps": 67, "percent_of_heat": 1.4}, {"branch": 3, "at": "q = (1/17, 1/17, 1/7)", "equivalent_wavevectors": 8, "frequency_cm-1": 31, "speed_km_per_s": 3.7, "lifetime_ps": 19, "percent_of_heat": 1.4}, {"branch": 3, "at": "q = (2/17, 1/17, 3/7)", "equivalent_wavevectors": 16, "frequency_cm-1": 47, "speed_km_per_s": 2.8, "lifetime_ps": 18, "percent_of_heat": 1.2}, {"branch": 1, "at": "q = (1/17, 0, 1/7)", "equivalent_wavevectors": 8, "frequency_cm-1": 11, "speed_km_per_s": 1.3, "lifetime_ps": 110, "percent_of_heat": 1.2}, {"branch": 3, "at": "q = (2/17, 1/17, 2/7)", "equivalent_wavevectors": 16, "frequency_cm-1": 46, "speed_km_per_s": 3.0, "lifetime_ps": 15, "percent_of_heat": 1.1}], "heat_capacity_weighted_anharmonic_linewidth_percent_of_frequency": 3.2, "cubic_forces_at_classical_thermal_displacements_percent_of_harmonic": 15, "four_phonon_percent_of_heat_carrying_phonons_scattering": 13, "tunnelling_percent_of_conductivity": 3}, "structure": {"origin_choice": 2, "cell": {"a": 3.919, "c": 8.161}, "sites": [["Bi", "2c", 0.25, 0.25, 0.1525], ["O", "2a", 0.75, 0.25, 0], ["Br", "2c", 0.25, 0.25, 0.6576]], "relaxed_in": "r²SCAN+rVV10", "starting_structure": "a measured one from the Crystallography Open Database"}, "ground_state": {"method": "r²SCAN+rVV10", "program": "dft", "energy_above_hull_meV_per_atom": 0, "magnetic_order": "none"}, "notes_on_the_results": {"notes": ["The conductivity would be 20% higher without four-phonon scattering, and 4% lower in the relaxation-time approximation.", "Our own correction for the longest sound waves, which phono3py's mesh samples poorly, gives 5% of the conductivity.", "The grains' walls are taken to scatter every phonon. The conductivity in grains includes 0.12 W/(m K) of tunnelling, which was calculated again with the walls' scattering added to the modes' widths. The values by axis within one grain include tunnelling.", "Tunnelling isn't calculated again for the mean values without four-phonon scattering and with one isotope of each element, but is held at 0.12 W/(m K).", "By the fitted force constants, the lowest optical mode at Γ is 63 cm⁻¹, moving the atoms mostly perpendicular to c, with 70% of its kinetic energy on Br and 29% on Bi; and the lowest mode of the waves that double the cell, at Z, is 21 cm⁻¹, moving the atoms mostly perpendicular to c, with 83% of its kinetic energy on Bi and 13% on Br. Under 40 cm⁻¹ the fit can be off by tens of cm⁻¹, and can hide a weak instability. A mode can be low because its atoms are heavy, so these shares needn't show which atom is held most loosely.", "A separate calculation of its harmonic spectrum, by frozen waves, found no imaginary mode at its own wavevectors."]}, "run_times": {"this_property": ["Drawing of randomly displaced supercells: 1 s on 4 vCPUs (AMD EPYC).", "r²SCAN+rVV10 single point, 112 runs: from 8 s (18 atoms, 12 k-points) to 21 s (30 atoms, 2×2×2 k-mesh) on 4 vCPUs (AMD EPYC), summing to 28 min.", "r²SCAN DFPT permittivity and Born charges with their ground state (6 atoms, 128 k-points, further k-points of its own for the field's response): 14 s on 4 vCPUs (AMD EPYC).", "phono3py and FourPhonon, phonon Boltzmann transport with three-phonon scattering and randomly sampled four-phonon processes, after a fit of force constants to given forces (6 atoms, 2,023 three-phonon q-points): 16 min on 16 vCPUs (AMD EPYC).", "Together these used 6.0 vCPU-hours."]}}